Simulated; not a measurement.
{"formula": "C16H12F4N2", "space_group": "P2_1/c", "property": "band gap", "method": {"name": "HSE06, without phonons or spin–orbit coupling, but for the values that name the coupling", "program": "dft", "known_error": "In our tests on crystals of molecules or rare-gas atoms, HSE06's gap was 2 to 4.6 eV narrower than our G₀W₀'s and 3.8 narrower than one measured band gap, though 0.3 above one edge of absorption."}, "notes": ["HSE06's band edges were sought on its k-mesh, at points where the ground state's bands lie at or near their edges, and where its own levels pointed to a narrower gap. So a place that symmetry doesn't fix is usually taken from those bands, and is only rough.", "Coordinates of k are in the reciprocal axes of the conventional cell."], "structure": {"cell": {"a": 7.047, "b": 10.424, "c": 10.005, "beta": 118.28}, "sites": [["C", "4e", 0.1096, 0.0237, 0.0609], ["C", "4e", 0.1947, 0.0422, 0.3133], ["C", "4e", 0.2232, 0.6235, 0.0094], ["C", "4e", 0.2429, 0.0014, 0.4656], ["C", "4e", 0.2613, 0.6556, 0.154], ["C", "4e", 0.3088, 0.0928, 0.5815], ["C", "4e", 0.3224, 0.559, 0.2623], ["C", "4e", 0.3464, 0.0669, 0.7272], ["H", "4e", 0.1112, 0.1287, 0.0646], ["H", "4e", 0.189, 0.1465, 0.297], ["H", "4e", 0.2316, 0.5072, 0.5293], ["H", "4e", 0.2384, 0.7539, 0.1799], ["H", "4e", 0.3521, 0.5834, 0.3758], ["H", "4e", 0.3962, 0.1435, 0.8102], ["N", "4e", 0.1597, 0.5344, 0.705], ["F", "4e", 0.1608, 0.7178, 0.9056], ["F", "4e", 0.3402, 0.2136, 0.5481]], "relaxed_in": "r²SCAN+rVV10", "starting_structure": "a measured one from the Crystallography Open Database"}, "values": {"band_gap_eV": 4.23, "gap_type": "direct", "valence_top_at": "near k = (0.11, 0.02, −0.44)", "conduction_bottom_at": "near k = (0.11, 0.02, −0.44)", "least_direct_gap_eV": 4.23, "band_gap_with_spin_orbit_eV": 4.22}, "ground_state": {"method": "r²SCAN+rVV10", "program": "dft", "energy_above_hull_meV_per_atom": 349, "band_gap_eV": 3.42, "magnetic_order": "none"}, "notes_on_the_results": {"notes": ["The gap with spin–orbit coupling is HSE06's, less the 0.01 eV that the coupling takes from the gap in r²SCAN on this structure.", "The remaining notes are on the crystal's structure and ground state.", "Its volume ends 6% smaller than in the measured structure from which it began. The calculation leaves out thermal and zero-point expansion."]}, "run_times": {"this_property": ["HSE06 single point with band energies (68 atoms, 12 k-points, bands at 9 k-points): 50 s on 32 vCPUs (Intel Xeon).", "r²SCAN single point, 2 runs (68 atoms): 10 s (60 k-points) and 12 s (20 k-points) on 16 vCPUs.", "r²SCAN single point with band energies, 3 runs (68 atoms, 20 k-points): from 11 s (bands at 37 k-points) to 33 s (bands at 70 k-points) on 16 vCPUs, summing to 66 s.", "r²SCAN+SOC single point with band energies (68 atoms, 20 k-points, with a search for the band edges over many further k-points): 24 s on 16 vCPUs (AMD EPYC).", "Together these used 57 vCPU-minutes.", "Of these, the runs added for a study of the band edges with spin–orbit coupling (methods run: r²SCAN, r²SCAN+SOC) used 30 vCPU-minutes.", "A calculation may also rest on runs that weren't added for it."]}}